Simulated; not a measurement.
{"series": "In in place of Ge at the dislocations of Ge", "what_changes": "the dislocation", "about": "These values are gathered from the members' own records, and the series may have further members that aren't given here. A pair of members is compared in the methods that have both. The methods disagree on it if two put it in opposite orders, each by more than any stated margin, and it's otherwise too close to tell if one is within that margin. Signs are counted likewise. A percentage is null where the mean size is within the margin. Agreement between methods doesn't show that they're right.", "quantities": [{"quantity": "the binding energy at the best place found, with the Fermi level at mid-gap unless a note says otherwise, in eV (positive for attraction)", "methods_and_checks": ["Plane-wave PAW DFT, on periodic arrays of dislocations 1 to 4 nm apart. r²SCAN relaxed the structures, and the other methods are single points. This kind of calculation missed its small check against measurements. In Si, r²SCAN binds neutral O 44% and neutral B 90% more strongly than measured, and neutral Au 53% more weakly, though measurements average over sites. A weaker check of sites, mostly against images of nitride alloys, passed with 9 of 10: in eight cases in GaN, AlN and diamond (four from one experiment) r²SCAN puts the solute on the observed side of the core, as its size alone would, and in GaN it picks the dislocation that gathers more Al, but not the one that gathers more Mg. Binding energies in other hosts, and the charge levels, are unchecked."], "members": [{"member": "30° Shockley partial", "note": "Its charge is −1 at the core and −1 in the perfect crystal. Its record lists doubts.", "r²SCAN": 0.42, "HSE06": 0.43, "dielectric-dependent r²SCAN hybrid": 0.43}, {"member": "90° Shockley partial (double period)", "note": "Its charge is −1 at the core and −1 in the perfect crystal. Its record lists doubts.", "r²SCAN": 0.61, "HSE06": 0.63, "dielectric-dependent r²SCAN hybrid": 0.62}, {"member": "90° Shockley partial (single period)", "note": "Its charge is −1 at the core and −1 in the perfect crystal. Its record lists doubts.", "r²SCAN": 0.58, "HSE06": 0.59, "dielectric-dependent r²SCAN hybrid": 0.59}, {"member": "Lomer edge dislocation", "note": "Its charge is −1 at the core and −1 in the perfect crystal. Its Fermi level is 12% of the way up the gap. In r²SCAN the clean cell would itself take up charge at that Fermi level, so the neutral line isn't the true reference there. Its record lists other doubts.", "r²SCAN": 1.16, "HSE06": 1.2, "dielectric-dependent r²SCAN hybrid": 1.19}, {"member": "perfect screw dislocation (glide set)", "note": "Its charge is −1 at the core and −1 in the perfect crystal. Its Fermi level is 48% of the way up the gap. In r²SCAN the clean cell would itself take up charge at that Fermi level, so the neutral line isn't the true reference there. Its record lists other doubts.", "r²SCAN": 0.37, "HSE06": 0.39, "dielectric-dependent r²SCAN hybrid": 0.38}], "agreement": {"margin": 0.03, "all methods": {"on_each_member's_sign": {"agree": 5, "disagree": 0}, "on_each_pair's_order": {"agree": 9, "disagree": 0, "too_close_to_tell": 1}}, "HSE06 against r²SCAN": {"on_each_member's_sign": {"agree": 5, "disagree": 0}, "on_each_pair's_order": {"agree": 9, "disagree": 0, "too_close_to_tell": 1}, "mean_difference": 0.02, "mean_absolute_difference_as_percent_of_the_mean_size": 3.2, "mean_absolute_difference_in_changes_between_members_as_percent_of_their_mean_size": 4.0}, "dielectric-dependent r²SCAN hybrid against r²SCAN": {"on_each_member's_sign": {"agree": 5, "disagree": 0}, "on_each_pair's_order": {"agree": 9, "disagree": 0, "too_close_to_tell": 1}, "mean_difference": 0.014, "mean_absolute_difference_as_percent_of_the_mean_size": 2.2, "mean_absolute_difference_in_changes_between_members_as_percent_of_their_mean_size": 2.3}}}]}